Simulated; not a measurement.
{"material": "amorphous SiO₂/largely crystalline HfO₂ with an oxide layer of Pr, at 10.9×10¹⁴ cations/cm²", "family": "thinner and thicker dipole layers between amorphous silica and largely crystalline hafnia", "design": {"dopant": "Pr", "codopant": null, "share": 50, "cations": 12}, "added_cations_1e14_per_cm2": {"Pr": 10.88}, "method": "Learned potentials made this structure. NEP89 quenched the two films, and PET-MAD relaxed them, and then, with every mass set to 25 u, melted the middle of the stack at 5000 K, held it at 3200 K for 4.5 ps, cooled it to 1400 K in 9 ps and then to 100 K, and relaxed it. r²SCAN in our DFT code at 500 eV (PAW, Γ point, dipole correction) then relaxed it for up to 12 steps, towards 0.12 eV/Å. Atoms tagged 0 stayed where the potentials put them, and those tagged 2 moved as one body. The undoped stacks' and crystalline oxides' values were calculated beforehand in our DFT code, with the same PAW files. A threshold shift is the vacuum step of a blank, which is the same stack with a layer of HfO₂, less this stack's. The learned potential is poor for open 4f shells, so it melted La in place of Pr, and only the DFT relaxation tells the two apart. There Pr is trivalent, with its 4f electrons held in the core, so their levels are left out of the gap. The blank's layer has as many cations as this one. What HSE06 adds to the blank is taken from a blank with eight. No cell was tested for whether bonds still join the silica to the hafnia.", "check_against_measurements": "At this dose the method failed its check. With La, Al and Y, mean shifts from the blank were 0.37 V off, where predicting no shift gives 0.29, though the three came out in the measured order. From the stack with no layer, which wasn't the check's zero, they were 0.20 V off. The measured values were interpolated or scaled from other doses, and the other elements and quantities are unchecked at this one. No measured shift was compared for Pr.", "limits": "There is no silicon channel, gate metal or fixed charge, and the layer was put at the interface by hand. The potentials have no explicit long-range electrostatics. PET-MAD's energies favour large dipoles more than r²SCAN's do, so it probably exaggerates differences between layers. The slab's free faces can set its gap. The melt's height is fixed by an assumed volume for each oxide, which the added thickness mostly repeats.", "note": "This is one small glass. Its step scatters from glass to glass by 0.6 to 1.2 V, depending on the layer, so only the mean of many is a prediction. A state's shares are as our DFT code divides it among the atoms, and another division would give other shares.", "caution": "Some of these results are doubtful; see the notes after them.", "zero_of_the_shifts": "The blank only adds HfO₂ to HfO₂, which should shift nothing, yet its vacuum step lies 0.41 ± 0.05 V from that of the stack with no layer, for an unknown cause. So the zero of these shifts is unsure by about that much, and those from the blank were mostly more negative than the measured ones.", "threshold_shift_of_all_cells_V": {"mean": -0.858, "standard_error": 0.08, "cells": 127, "mean_from_the_stack_with_no_layer": -0.445}, "r2SCAN": {"vacuum_step_hafnia_less_silica_eV": -1.205, "slab_gap_eV": 4.302, "highest_filled_state_shares": {"O": 0.95, "Si": 0.0, "Hf": 0.04, "Pr": 0.01}, "lowest_empty_state_shares": {"O": 0.62, "Si": 0.08, "Hf": 0.07, "Pr": 0.23}, "threshold_shift_V": -0.193, "largest_force_left_eV_per_angstrom": 0.251, "dopants": {"Pr": {"effective_coordination_number": 5.33, "oxygen_bond_angstrom": 2.413, "share_of_its_oxygens_on_Si": 0.54, "share_of_its_oxygens_on_Hf": 0.49}}, "Si_O_Si_bridges": 37, "oxygens_on_one_Si": 22, "O_O_bonds": 0}, "structure_from_the_learned_potentials": {"cell_angstrom": [10.5, 10.5, 31.0], "elements": "O Si O O O Si Si Si Si O O Si O O Si O O Si O O O Si O O O O O Si Si Si O O O O O Si O Si O Si O O O Si Si O O O Si Si O O Si O Si O O O O O O Si O O Si O O O O O O Si Hf O O Hf O Hf O Hf O O Hf O Hf O O O O O Hf Hf Hf O O Hf O O O Hf O Hf O Hf O O O O Hf Hf Hf Hf O Hf O O O Hf O O O O O Hf O Hf O O O O Hf O O O O Hf O O O O O Hf O O Pr Pr O O Pr Pr O Pr O O O Pr O O O Pr Pr O Pr O Pr O O Pr O Pr O O O O", "tags": "000101101000011110101101111000110100010111000001100111101000011001010111222211211122221111112221221122221111221112222112212122111112211121222211111111111111111111111111111111", "positions_angstrom": [[9.705, 2.914, 5.297], [5.353, 4.503, 6.708], [2.316, 9.972, 5.822], [7.763, 10.471, 11.687], [0.91, 6.389, 7.638], [2.167, 4.494, 11.028], [9.379, 0.297, 11.553], [0.956, 6.766, 6.039], [2.275, 7.772, 14.462], [6.154, 0.969, 7.904], [7.594, 1.298, 5.735], [10.492, 2.656, 8.448], [0.578, 3.699, 7.352], [6.919, 6.226, 10.331], [6.531, 9.602, 11.047], [2.003, 7.258, 10.113], [1.921, 10.174, 10.479], [9.18, 1.547, 6.074], [9.318, 7.319, 10.332], [6.654, 5.392, 6.329], [0.843, 3.698, 11.697], [6.944, 8.149, 16.481], [1.204, 1.643, 8.826], [4.365, 6.217, 20.01], [9.454, 1.91, 11.888], [5.333, 10.464, 10.304], [8.556, 4.404, 11.372], [7.882, 5.614, 7.334], [3.874, 9.891, 6.359], [2.011, 6.292, 8.824], [3.694, 3.943, 10.763], [7.104, 8.764, 9.783], [5.508, 2.968, 6.191], [6.21, 3.611, 10.466], [10.183, 0.298, 5.724], [0.75, 9.684, 6.287], [4.953, 0.424, 5.656], [7.913, 7.391, 9.602], [9.308, 1.839, 7.672], [4.813, 3.508, 9.625], [9.885, 0.083, 10.009], [6.391, 6.815, 15.69], [0.666, 5.363, 5.215], [6.073, 1.426, 6.338], [3.725, 6.947, 6.521], [9.153, 5.271, 6.49], [5.13, 4.514, 8.329], [1.79, 4.821, 9.482], [9.791, 3.327, 11.243], [10.303, 4.247, 6.031], [4.221, 5.457, 6.064], [9.827, 3.364, 9.663], [0.896, 0.084, 9.305], [1.191, 1.932, 13.97], [7.411, 4.663, 10.182], [3.804, 10.355, 7.923], [0.914, 7.225, 17.436], [2.442, 7.147, 5.585], [4.506, 8.368, 6.284], [0.769, 9.697, 7.921], [0.193, 8.203, 5.822], [10.416, 1.862, 15.028], [10.348, 9.926, 12.506], [7.91, 7.113, 7.985], [4.909, 0.551, 8.872], [2.741, 8.32, 12.954], [7.689, 4.542, 8.555], [4.314, 2.04, 9.239], [3.37, 6.848, 8.117], [4.245, 0.652, 14.168], [2.346, 5.573, 12.194], [0.881, 5.93, 18.345], [0.924, 6.544, 25.346], [0.915, 2.542, 23.778], [0.923, 5.067, 23.962], [4.422, 1.29, 25.358], [9.454, 0.115, 18.363], [2.686, 10.186, 20.254], [2.673, 5.393, 25.778], [0.981, 2.251, 21.67], [6.126, 4.919, 18.296], [3.45, 6.91, 15.225], [6.171, 3.953, 24.252], [6.174, 0.142, 25.785], [0.92, 1.287, 25.358], [7.92, 10.32, 23.964], [6.158, 3.702, 22.062], [2.683, 3.649, 22.089], [2.674, 8.956, 22.052], [0.914, 8.883, 20.117], [6.18, 5.023, 20.344], [4.465, 2.201, 21.533], [7.922, 6.543, 25.349], [4.418, 7.791, 23.771], [0.922, 10.322, 23.957], [9.589, 4.978, 20.52], [2.67, 2.584, 25.732], [7.917, 2.543, 23.772], [4.319, 8.825, 20.011], [9.79, 10.095, 20.272], [6.174, 7.833, 25.726], [7.921, 1.292, 25.356], [4.423, 10.318, 23.969], [2.672, 3.951, 24.256], [2.632, 6.41, 21.846], [0.849, 6.224, 19.999], [2.709, 1.136, 21.859], [9.713, 8.958, 22.117], [6.171, 9.205, 24.254], [9.671, 9.208, 24.242], [5.098, 5.454, 14.871], [2.722, 4.939, 20.483], [2.37, 5.222, 18.315], [4.422, 6.538, 25.353], [2.665, 7.836, 25.723], [9.664, 2.587, 25.734], [7.917, 7.793, 23.764], [0.912, 7.6, 21.694], [9.509, 1.217, 21.478], [9.673, 5.398, 25.776], [4.421, 5.067, 23.963], [2.725, 9.669, 18.165], [9.672, 7.838, 25.713], [4.471, 7.638, 21.659], [4.418, 2.539, 23.773], [2.67, 9.204, 24.248], [7.477, 9.446, 15.672], [1.853, 9.118, 15.261], [9.668, 3.702, 22.136], [9.676, 6.451, 21.888], [7.857, 7.69, 21.622], [9.673, 0.143, 25.774], [6.172, 5.392, 25.777], [6.137, 8.888, 22.133], [4.188, 1.031, 19.825], [7.868, 2.407, 21.703], [2.667, 0.141, 25.777], [2.486, 2.311, 17.478], [7.921, 5.07, 23.961], [0.924, 7.792, 23.76], [6.169, 2.584, 25.727], [9.67, 3.955, 24.257], [6.334, 1.243, 21.239], [7.948, 6.162, 20.073], [3.052, 0.468, 16.239], [7.895, 5.186, 16.988], [0.95, 6.832, 14.201], [1.019, 0.964, 19.995], [2.49, 0.249, 12.715], [10.073, 9.156, 16.629], [6.339, 4.029, 15.648], [0.525, 7.713, 11.763], [5.499, 1.192, 16.987], [10.073, 4.933, 18.279], [6.158, 6.432, 21.801], [0.379, 2.339, 18.092], [3.615, 4.177, 15.412], [5.186, 5.602, 12.992], [0.483, 0.828, 16.195], [1.65, 4.494, 14.437], [6.089, 10.286, 19.232], [7.996, 3.602, 20.075], [3.618, 7.582, 17.961], [5.748, 8.557, 17.518], [6.585, 0.992, 14.945], [0.921, 3.658, 20.213], [10.443, 3.384, 15.732], [4.395, 7.013, 11.53], [8.306, 7.525, 17.159], [4.566, 3.281, 17.545], [5.774, 8.718, 12.126], [8.008, 9.081, 20.143], [4.391, 3.681, 20.102], [8.886, 1.458, 14.73]]}, "structure_after_r2SCAN": {"cell_angstrom": [10.5, 10.5, 31.0], "elements": "O Si O O O Si Si Si Si O O Si O O Si O O Si O O O Si O O O O O Si Si Si O O O O O Si O Si O Si O O O Si Si O O O Si Si O O Si O Si O O O O O O Si O O Si O O O O O O Si Hf O O Hf O Hf O Hf O O Hf O Hf O O O O O Hf Hf Hf O O Hf O O O Hf O Hf O Hf O O O O Hf Hf Hf Hf O Hf O O O Hf O O O O O Hf O Hf O O O O Hf O O O O Hf O O O O O Hf O O Pr Pr O O Pr Pr O Pr O O O Pr O O O Pr Pr O Pr O Pr O O Pr O Pr O O O O", "tags": "000101101000011110101101111000110100010111000001100111101000011001010111222211211122221111112221221122221111221112222112212122111112211121222211111111111111111111111111111111", "positions_angstrom": [[9.705, 2.914, 5.297], [5.353, 4.503, 6.708], [2.316, 9.972, 5.822], [7.703, 10.585, 11.594], [0.91, 6.389, 7.638], [2.142, 4.555, 11.026], [9.306, 0.377, 11.508], [0.956, 6.766, 6.039], [2.18, 8.178, 14.338], [6.154, 0.969, 7.904], [7.594, 1.298, 5.735], [10.492, 2.656, 8.448], [0.578, 3.699, 7.352], [6.886, 6.254, 10.302], [6.537, 9.608, 11.017], [2.043, 7.287, 10.078], [1.809, 10.127, 10.504], [9.18, 1.547, 6.074], [9.314, 7.306, 10.328], [6.654, 5.392, 6.329], [0.828, 3.734, 11.674], [6.407, 8.812, 16.306], [1.204, 1.643, 8.826], [3.734, 7.004, 19.848], [9.436, 1.974, 11.859], [5.292, 10.4, 10.274], [8.532, 4.443, 11.357], [7.882, 5.614, 7.334], [3.874, 9.891, 6.359], [2.011, 6.292, 8.824], [3.673, 4.008, 10.762], [7.152, 8.802, 9.75], [5.508, 2.968, 6.191], [6.193, 3.634, 10.483], [10.183, 0.298, 5.724], [0.75, 9.684, 6.287], [4.953, 0.424, 5.656], [7.913, 7.4, 9.598], [9.308, 1.839, 7.672], [4.796, 3.529, 9.642], [9.831, 0.136, 9.97], [6.05, 7.419, 15.522], [0.666, 5.363, 5.215], [6.073, 1.426, 6.338], [3.725, 6.947, 6.521], [9.153, 5.271, 6.49], [5.13, 4.514, 8.329], [1.767, 4.834, 9.473], [9.774, 3.387, 11.216], [10.303, 4.247, 6.031], [4.221, 5.457, 6.064], [9.828, 3.4, 9.639], [0.853, 0.091, 9.3], [1.05, 2.164, 13.974], [7.382, 4.695, 10.173], [3.804, 10.355, 7.923], [0.308, 8.051, 17.157], [2.442, 7.147, 5.585], [4.506, 8.368, 6.284], [0.769, 9.697, 7.921], [0.193, 8.203, 5.822], [10.188, 2.188, 14.914], [10.249, 10.025, 12.496], [7.91, 7.113, 7.985], [4.909, 0.551, 8.872], [2.763, 8.509, 12.808], [7.689, 4.542, 8.555], [4.324, 2.042, 9.278], [3.37, 6.848, 8.117], [4.083, 1.201, 14.088], [2.24, 5.68, 12.155], [0.31, 6.758, 18.067], [0.321, 7.327, 25.086], [0.312, 3.324, 23.518], [0.32, 5.85, 23.702], [3.819, 2.073, 25.098], [8.763, 0.989, 18.118], [2.112, 10.942, 19.963], [2.07, 6.176, 25.518], [0.401, 3.012, 21.413], [5.332, 5.857, 18.095], [3.254, 7.411, 15.3], [5.568, 4.736, 23.992], [5.57, 0.924, 25.524], [0.317, 2.07, 25.098], [7.316, 11.103, 23.704], [5.575, 4.491, 21.813], [2.07, 4.424, 21.84], [2.072, 9.736, 21.789], [0.302, 9.685, 19.853], [5.545, 5.839, 20.126], [3.872, 2.966, 21.283], [7.319, 7.326, 25.088], [3.815, 8.573, 23.51], [0.319, 11.105, 23.696], [9.007, 5.76, 20.274], [2.067, 3.366, 25.472], [7.314, 3.326, 23.512], [3.777, 9.6, 19.8], [9.184, 10.902, 19.985], [5.571, 8.616, 25.466], [7.318, 2.074, 25.096], [3.82, 11.101, 23.709], [2.069, 4.734, 23.996], [1.975, 7.186, 21.619], [0.218, 7.023, 19.727], [2.123, 1.911, 21.607], [9.107, 9.759, 21.855], [5.568, 9.988, 23.994], [9.068, 9.99, 23.982], [4.858, 5.891, 14.838], [2.098, 5.733, 20.256], [1.798, 6.053, 18.085], [3.819, 7.32, 25.093], [2.062, 8.619, 25.463], [9.061, 3.37, 25.474], [7.314, 8.576, 23.503], [0.294, 8.407, 21.425], [8.915, 2.02, 21.203], [9.07, 6.181, 25.516], [3.818, 5.85, 23.703], [2.255, 10.37, 17.957], [9.069, 8.621, 25.453], [3.864, 8.428, 21.428], [3.815, 3.322, 23.513], [2.067, 9.987, 23.988], [6.899, 10.117, 15.49], [1.811, 9.682, 14.854], [9.046, 4.505, 21.875], [9.064, 7.239, 21.625], [7.266, 8.486, 21.357], [9.07, 0.926, 25.514], [5.569, 6.174, 25.516], [5.545, 9.679, 21.887], [3.596, 1.841, 19.559], [7.272, 3.211, 21.422], [2.064, 0.924, 25.517], [2.008, 3.097, 17.233], [7.318, 5.853, 23.701], [0.321, 8.575, 23.499], [5.566, 3.367, 25.467], [9.067, 4.738, 23.997], [5.755, 2.043, 20.952], [7.35, 6.923, 19.77], [2.647, 1.139, 16.091], [7.348, 6.005, 17.111], [0.889, 7.2, 14.055], [0.442, 1.738, 19.734], [2.291, 0.433, 12.759], [9.314, 10.005, 16.334], [6.105, 4.513, 15.675], [0.534, 7.922, 11.661], [5.05, 1.813, 16.946], [9.57, 5.665, 17.972], [5.579, 7.232, 21.559], [-0.102, 3.117, 17.849], [3.367, 4.64, 15.334], [4.994, 5.816, 12.974], [0.246, 1.351, 16.235], [1.406, 4.838, 14.337], [5.491, 11.006, 18.984], [7.397, 4.397, 19.758], [3.119, 8.236, 17.736], [5.19, 9.218, 17.299], [6.155, 1.783, 14.914], [0.317, 4.432, 19.965], [10.057, 3.763, 15.403], [4.282, 7.196, 11.421], [7.762, 8.325, 17.085], [4.102, 3.881, 17.518], [5.842, 8.692, 12.094], [7.416, 9.862, 19.891], [3.789, 4.473, 19.896], [8.756, 1.496, 14.664]]}, "notes_on_the_results": {"known_limit": "Where our DFT code holds a lanthanide's 4f shell in the core, it uses pslibrary's PAW files with an added f projector. That projector was set by agreement with VASP, so a repeat in VASP isn't wholly independent. "}, "run_times": ["melt and quench of 2 cells with the learned potential PET-MAD, 64 runs (174 atoms): 2,315 to 6,805 s each on 4 vCPUs (AMD EPYC, Intel Xeon).", "r²SCAN relaxation in our DFT code, 128 runs (174 atoms): 188 to 1,014 s each on 16 vCPUs (AMD EPYC, Intel Xeon).", "HSE06 single point in our DFT code, 4 runs (174 atoms): 614 to 946 s each on 16 vCPUs (AMD EPYC, Intel Xeon)."]}